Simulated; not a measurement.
{"formula": "Ca6GaN5", "space_group": "P6_3/mcm", "property": "Seebeck coefficient against doping and temperature", "of": {"carriers": "holes"}, "method": {"name": "Boltzmann equation at a constant relaxation time, on HSE06's bands with spin–orbit coupling, as our own script fitted them to its levels and r²SCAN's", "program": "The DFT code and BoltzTraP2 26.3.1"}, "notes": ["BoltzTraP2 interpolated the bands from 51 k-points that symmetry leaves distinct, and misses further points near the edges by about 3 meV.", "Each mass is that of one parabolic band with as many holes and the same conductivity or Seebeck coefficient.", "The values without an axis are for grains of all orientations side by side.", "While one sign of carrier conducts, the coefficient depends on how the relaxation time changes with energy, and not on its length. The second set of values has scattering in proportion to the density of states, which in doped crystals missed measurements by more, nearly always falling short, and sometimes had the wrong sign.", "Doping only moves the Fermi level in the static crystal's bands, which is crude at 10²¹ per cm³. Phonon drag and polarons are left out, and whether the crystal can be so doped or so heated isn't calculated."], "caution": "Some of these results are doubtful; see the notes after them.", "structure": {"cell": {"a": 6.287, "c": 12.131}, "sites": [["Ca", "12k", 0.4099, 0, 0.1228], ["Ga", "2a", 0, 0, 0.25], ["N", "4d", "1/3", "2/3", 0], ["N", "6g", 0.7036, 0, 0.25]], "relaxed_in": "r²SCAN", "starting_structure": "a calculated one from the Materials Project"}, "values": {"net_doping_per_cm3": [1e+18, 1e+19, 1e+20, 1e+21], "seebeck_coefficient_microvolt_per_K": {"300 K": [679, 481, 286, 112], "600 K": [764, 565, 368, 175], "900 K": [811, 615, 417, 222]}, "seebeck_coefficient_with_scattering_by_density_of_states_microvolt_per_K": {"300 K": [613, 415, 220, 48], "600 K": [706, 508, 310, 119], "900 K": [654, 562, 365, 170]}, "seebeck_coefficient_by_axis_microvolt_per_K": {"a": {"300 K": [683, 485, 290, 117], "600 K": [764, 566, 368, 174], "900 K": [806, 610, 411, 215]}, "c": {"300 K": [658, 459, 262, 75], "600 K": [759, 561, 364, 182], "900 K": [845, 654, 457, 272]}}, "conductivity_over_relaxation_time_1e18_per_ohm_m_s": {"300 K": [0.0085, 0.085, 0.82, 6.2], "600 K": [0.0047, 0.047, 0.46, 3.9], "900 K": [0.0029, 0.029, 0.29, 2.6]}, "conductivity_over_relaxation_time_by_axis_1e18_per_ohm_m_s": {"a": {"300 K": [0.011, 0.11, 1.1, 8.3], "600 K": [0.0062, 0.062, 0.61, 5.2], "900 K": [0.0038, 0.038, 0.38, 3.4]}, "c": {"300 K": [0.0036, 0.036, 0.34, 2.2], "600 K": [0.0017, 0.017, 0.16, 1.3], "900 K": [0.0011, 0.011, 0.11, 1.0]}}, "undoped_seebeck_coefficient_microvolt_per_K": {"900 K": -843}, "undoped_seebeck_coefficient_with_scattering_by_density_of_states_microvolt_per_K": {"900 K": -879}, "undoped_seebeck_coefficient_by_axis_microvolt_per_K": {"a": {"900 K": -800}, "c": {"900 K": -912}}, "undoped_conductivity_over_relaxation_time_1e18_per_ohm_m_s": {"900 K": 0.0005}, "undoped_conductivity_over_relaxation_time_by_axis_1e18_per_ohm_m_s": {"a": {"900 K": 0.00046}, "c": {"900 K": 0.00058}}, "undoped_carriers_of_each_sign_per_cm3": {"900 K": 7500000000000000.0}, "fermi_level_below_the_valence_band_top_eV": {"300 K": [-0.14, -0.09, -0.02, 0.06], "600 K": [-0.36, -0.24, -0.12, 0.01], "900 K": [-0.6, -0.42, -0.24, -0.06]}, "conductivity_mass_in_electron_masses": {"300 K": [3.3, 3.3, 3.4, 4.5], "600 K": [6.0, 6.0, 6.1, 7.2], "900 K": [9.6, 9.6, 9.7, 11]}, "seebeck_mass_in_electron_masses": {"300 K": [4.2, 4.2, 4.2, 4.1], "600 K": [4.1, 4.1, 4.0, 3.9], "900 K": [4.0, 4.0, 4.0, 3.9]}, "highest_power_factor_over_relaxation_time_1e10_W_per_m_K2_s": {"300 K": 9.2, "600 K": 12, "900 K": 13}, "doping_at_that_power_factor_per_cm3": {"300 K": 4e+20, "600 K": 9e+20, "900 K": 1e+21}, "seebeck_coefficient_at_that_power_factor_microvolt_per_K": {"300 K": 171, "600 K": 188, "900 K": 222}, "gap_of_these_bands_eV": 1.63}, "ground_state": {"method": "r²SCAN", "program": "dft", "energy_above_hull_meV_per_atom": 0, "magnetic_order": "none"}, "notes_on_the_results": {"notes": ["The bands are r²SCAN's, corrected by a fit to HSE06's own levels at 48 k-points. Near the edges the fit misses a point that is left out of it by about 8 meV, on average.", "The bands have a gap of 1.63 eV, against a gap of 1.07 eV in r²SCAN with spin–orbit coupling.", "Within 0.3 eV of their top, the valence bands have maxima at K (2 valleys), at H (2 valleys, 0.04 eV lower), at Γ (one valley, 0.18 eV lower), at Γ (one valley, 0.20 eV lower) and further off at other points. Near the valence band's top the fit misses one of HSE06's own levels by 30 meV, so a valley there may be only the fit's, and the holes' masses and coefficients may be well off. Valleys with a barrier of under 15 meV between them count as one.", "At 900 K and light doping, the undoped crystal's own electrons and holes shrink the second set's values, which then hang on the gap.", "The undoped values hang on the gap, and the coefficient above all on the assumption that electrons and holes have the same relaxation time. At 900 K they hold only for a perfect crystal, since a real one's defects can outnumber so few carriers. At 900 K the coefficient can be tens of μV/K off, since the sums count no state over 18 kT from the Fermi level. At 300 and 600 K the gap is too wide for the sums to give them.", "The highest power factor is sought among the dopings of 10¹⁷ to 10²¹ per cm³ that give the coefficient the carriers' own sign, and leave the Fermi level within 0.5 eV of the gap. At 900 K it is still rising at one of those limits.", "The remaining notes are on the crystal's structure and ground state.", "At its size, the gap in r²SCAN is typically 20 to 40% too narrow, by our tests, and can be under half the real one."], "on_the_method": {"known_error": "In our only tests with gaps over 1 eV in r²SCAN, on three oxides and TiCoSb, whose gaps reach 2.2 eV, it fell short of all 14 measured coefficients, typically by a third."}}, "run_times": {"this_property": ["r²SCAN+SOC single point with band energies, 5 runs (24 atoms, 32 k-points): from 21 s (bands at 6 k-points) to 65 s (bands at 53 k-points) on 16 vCPUs (AMD EPYC), summing to 2.6 min.", "Gaussian-process model of a hybrid's correction to the bands, 4 runs: 1 to 2 s each on 4 vCPUs (AMD EPYC), summing to 7 s.", "HSE06+SOC single point with band energies, 7 runs (24 atoms, 18 k-points, bands at 6 k-points, light settings): 97 s to 2.8 min each on 32 vCPUs (AMD EPYC), summing to 15 min.", "BoltzTraP2, band interpolation and Boltzmann transport (24 atoms, 22 bands, 51 irreducible k-points): 4 s on 4 vCPUs (AMD EPYC).", "BoltzTraP2, band interpolation and search for valleys (24 atoms, 22 bands, 51 irreducible k-points): 2 s on 4 vCPUs (AMD EPYC).", "Together these used 8.5 vCPU-hours."]}}